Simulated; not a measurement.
{"formula": "ScVO2(SeO3)2", "space_group": "P2_1/c", "property": "point defect", "of": {"defect": "Zr on Sc's site"}, "method": {"name": "r²SCAN supercell at one k-point, searched from several starting structures in PBEsol, corrected for its size, and set against HSE06's band edges", "program": "VASP 6.6.1, with our DFT code for the band edges and the permittivity, and pydefect 0.10.1 for the correction"}, "notes": ["Charges from +1 to −1 were calculated, in a supercell of 96 atoms whose images lie 9.2 Å apart. There, at one mean-value k-point, away from Γ, VASP relaxed ten defect structures with PBEsol, and then, with r²SCAN, the best at each charge that the defect held. A relaxation stops, often at its first step in the second functional, once it is predicted to gain under 4 meV more in the first or 8 meV in the second, and that gain is counted. One that runs out of steps may have up to 50 meV left. The size correction (after Kumagai and Oba) uses a static permittivity of 7.0 to 10.4 by axis.", "Only the nearest neighbours are listed, so longer bonds may be left out.", "The remaining notes are on the crystal's structure and ground state.", "A real form can lie above another if it is made at high pressure or temperature. DFT can also misrank two forms, as r²SCAN puts rutile above anatase, and hcp Co above bcc.", "In our tests on thirteen oxides of pentavalent V, the gap in r²SCAN was from 13% narrower than the measured one to 30% wider, and more often wider."], "caution": "Some of these results are doubtful; see the notes after them.", "structure": {"cell": {"a": 6.621, "b": 15.919, "c": 6.683, "beta": 92.87}, "sites": [["Sc", "4e", 0.0584, 0.1983, 0.3555], ["V", "4e", 0.3314, 0.0166, 0.3152], ["Se", "4e", 0.0417, 0.1049, 0.851], ["Se", "4e", 0.4338, 0.684, 0.9731], ["O", "4e", 0.0247, 0.1766, 0.0361], ["O", "4e", 0.07, 0.1818, 0.6776], ["O", "4e", 0.1205, 0.0688, 0.3676], ["O", "4e", 0.2088, 0.5809, 0.6926], ["O", "4e", 0.2511, 0.6836, 0.1374], ["O", "4e", 0.37, 0.2177, 0.3828], ["O", "4e", 0.4242, 0.0618, 0.1301], ["O", "4e", 0.4956, 0.5723, 0.9694]], "relaxed_in": "r²SCAN", "starting_structure": "a measured one from the Crystallography Open Database"}, "values": {"stable_charges": null, "transition_levels": null, "formation_energy_with_fermi_level_at_valence_band_top_eV": null, "formation_energy_with_fermi_level_in_mid_gap_eV": null}, "ground_state": {"method": "r²SCAN", "program": "our DFT code", "energy_above_hull_meV_per_atom": 7, "magnetic_order": "none"}, "notes_on_the_results": {"notes": ["The band edges are HSE06's, by our DFT code, 4.0 eV apart. Aligned by the mean electrostatic potential, HSE06's valence-band top lies 0.57 eV below r²SCAN's, and its conduction-band bottom 0.64 eV above r²SCAN's, whose gap is 2.75 eV with the supercell's settings. Unless it is said below, a deep level stays put while those edges move, so its depth changes by that edge's shift.", "The defect's levels aren't settled, since at a charge of −1 a run didn't finish or didn't settle.", "The study goes on without counting those runs of the defect, so none of the numbers below is settled. That leaves no calculated state at a charge of −1, though one there may be stable. It may lie far lower, so any formation energy below may be far too high, and any charge beyond those that were calculated is a guess. As the Fermi level rises through the gap, the defect's charge goes from +1 to 0. (+1/0) lies 2.64 eV above the valence-band top and 1.32 eV below the conduction-band bottom. A missing state could only deepen the donor level.", "At a charge of +1, it has 7 O at 2.06 to 2.30 Å, where Sc had 7 O at 2.07 to 2.34 Å. At a charge of 0, with one unpaired electron and 82% of the atoms' spin on one V, it has 7 O at 1.92 to 2.43 Å, where Sc had 7 O at 2.07 to 2.34 Å.", "Formation energy, not settled: 0.13 eV with the Fermi level in mid-gap (−1.84 eV at the valence-band top and 0.80 eV at the conduction-band bottom), under the conditions of growth that favour the defect most, with chemical potentials, counted from the elements at 0 K, of −9.38 eV for Zr and −8.56 eV for Sc, in equilibrium with elemental Se, solid ScV₃O₉ from Alexandria, solid V₂O₃(SeO₃)₂ from the Materials Project and solid Zr(SeO₃)₂ (structure by analogy). Where the energy is below zero, the defect would form until it had moved the Fermi level.", "At a charge of 0 the defect can capture a hole from the valence-band top, which frees 2.64 eV. Its luminescence isn't settled, since its levels aren't, so these numbers are only for information. The atoms then move, by 2.1 amu^½ Å in mass-weighted distance, and give 0.90 eV to phonons, so the emission peaks at 1.74 eV. Of that relaxation, 0.18 eV is the correction for the cell's size, mostly for the ions' polarisation beyond it. The motion and its forces are only those within the cell. By the forces that set off that motion, the phonons' mean energy is 79 meV, and so the Huang–Rhys factor is 11. That makes the band 0.63 eV wide at half its height in the cold, and 0.66 eV at 300 K. The two states' parabolas cross 0.83 eV up, which is the classical barrier to capture without light. Any error in HSE06's gap passes into these energies.", "At a charge of −1 at least one starting structure didn't settle, or rearranged the whole cell, and is left out. Where Zr has a partly filled d or f shell, its levels are less sure, since r²SCAN misplaces such a shell. At a charge of −1 the extra electrons spread widely from each of the search's usual starting structures that settled in PBEsol, whose conduction band lies too low. A DX centre isn't ruled out.", "The remaining notes are on the crystal's structure and ground state.", "The crystal lies 7 meV per atom above another structure of this formula, a measured one (COD 4336278) in space group P2_1/c too but with its atoms arranged differently."], "on_the_method": {"known_error": "Twenty donors' levels were 0.15 eV from measured ones on average, but the seven deeper than 0.1 eV were 0.4 off and the worst 1.4; formation energies were 0.5 eV off for Schottky and Frenkel pairs, nearly all in halides, and a like calculation of neutral oxygen vacancies was 0.8 eV off."}}, "run_times": {"this_property": ["Our DFT code, r²SCAN single point (48 atoms, 16 k-points): 14 s on 16 vCPUs (AMD EPYC).", "Our DFT code, HSE06 single point with band energies (48 atoms, 16 k-points, bands at 1 k-point): 7.8 min on 32 vCPUs (AMD EPYC).", "Our DFT code, r²SCAN single point with band energies (48 atoms, 30 k-points, bands at 4 k-points): 20 s on 16 vCPUs (AMD EPYC).", "Our DFT code, r²SCAN DFPT Γ-point phonons, permittivity and Born charges with their ground state (48 atoms, 24 k-points, further k-points of its own for the field's response): 5.2 min on 16 vCPUs (AMD EPYC).", "pydefect, finite-size charge corrections, 11 runs: 2 to 4 s each on 4 vCPUs, summing to 32 s.", "Its runs, timed or not, include those on the perfect crystal, and any on an element, but not those behind its hull of competing phases."]}}